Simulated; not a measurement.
{"material": "amorphous SiO₂/largely crystalline HfO₂ with an oxide layer of 75% B and 25% Ce", "family": "dipole layers between amorphous silica and largely crystalline hafnia", "design": {"dopant": "B", "codopant": "Ce", "share": 25}, "added_cations_1e14_per_cm2": {"B": 5.44, "Ce": 1.81}, "method": "Learned potentials made this structure. NEP89 quenched the two films, and PET-MAD relaxed them, and then, with every mass set to 25 u, melted the middle of the stack at 5000 K, held it at 3200 K for 4.5 ps, cooled it to 1400 K in 9 ps and then to 100 K, and relaxed it. r²SCAN at 500 eV (PAW, Γ point, dipole correction) then relaxed it for up to 12 steps, towards 0.12 eV/Å. Atoms tagged 0 stayed where the potentials put them, and those tagged 2 moved as one body. The undoped stacks' and crystalline oxides' values were calculated beforehand in the DFT code, with the same PAW files. A threshold shift is the vacuum step of a blank, which is the same stack with a layer of HfO₂, less this stack's.", "check_against_measurements": "This method missed its check: for six elements, differences between mean shifts were 0.32 V off, where 0.25 was allowed and predicting no change gives 0.44. That supports a large change's direction, and not its size. The other quantities are unchecked. No measured shift was compared for B. No measured shift was compared for Ce.", "limits": "There is no silicon channel, gate metal or fixed charge, and the layer was put at the interface by hand. The potentials have no explicit long-range electrostatics. PET-MAD's energies favour large dipoles more than r²SCAN's do, so it probably exaggerates differences between layers. The slab's free faces can set its gap. The melt's height is fixed by an assumed volume for each oxide, which the added thickness mostly repeats.", "note": "This is one small glass. Its step scatters from glass to glass by 0.6 to 1.2 V, depending on the layer, so only the mean of many is a prediction. A state's shares are as the DFT code divides it among the atoms, and another division would give other shares.", "zero_of_the_shifts": "The blank only adds HfO₂ to HfO₂, which should shift nothing, yet its vacuum step lies 0.26 ± 0.05 V from that of the stack with no layer, for an unknown cause. So the zero of these shifts is unsure by about that much, and those from the blank were mostly more negative than the measured ones.", "threshold_shift_of_all_cells_V": {"mean": -0.508, "standard_error": 0.073, "cells": 122, "mean_from_the_stack_with_no_layer": -0.241}, "r2SCAN": {"vacuum_step_hafnia_less_silica_eV": -2.15, "slab_gap_eV": 1.538, "highest_filled_state_shares": {"O": 0.95, "Si": 0.0, "Hf": 0.04, "B": 0.0, "Ce": 0.0}, "lowest_empty_state_shares": {"O": 0.03, "Si": 0.0, "Hf": 0.0, "B": 0.0, "Ce": 0.96}, "threshold_shift_V": 1.402, "largest_force_left_eV_per_angstrom": 0.109, "dopants": {"B": {"effective_coordination_number": 2.44, "oxygen_bond_angstrom": 1.307, "share_of_its_oxygens_on_Si": 0.08, "share_of_its_oxygens_on_Hf": 0.54}, "Ce": {"effective_coordination_number": 5.24, "oxygen_bond_angstrom": 2.252, "share_of_its_oxygens_on_Si": 0.17, "share_of_its_oxygens_on_Hf": 0.5}}, "Si_O_Si_bridges": 48, "oxygens_on_one_Si": 1, "O_O_bonds": 0}, "structure_from_the_learned_potentials": {"cell_angstrom": [10.5, 10.5, 29.0], "elements": "O Si Si O Si Si O O O O O O O O Si Si O Si O O Si O Si O O O O O O O O O Si Si Si Si O Si O O O O O O O O O Si Si Si O O Si O Si Si Si O O Si O Si O O O O O O O O Si O O O O Hf O Hf Hf O O Hf O O Hf O O O O O O O O O Hf O O O O Hf Hf O Hf Hf Hf O O Hf O Hf O O Hf Hf Hf O Hf O Hf Hf O Hf O O O O O O O O O O O O Hf O O Hf O O Hf Hf O O B O O B B O Ce O B B O O O O B O O O O Ce O", "tags": "001111010100100111101010100001111000001110011111100001000101111000001001212112212111211222221112121212211222212222211212111111122121111222211212111111111111111111111", "positions_angstrom": [[3.792, 8.636, 7.722], [7.759, 6.128, 5.989], [9.842, 0.948, 9.405], [5.264, 9.503, 12.282], [10.408, 8.724, 8.916], [1.744, 9.886, 10.914], [2.529, 9.743, 5.793], [4.019, 5.274, 9.901], [0.84, 8.974, 7.596], [9.628, 7.33, 9.041], [9.82, 1.981, 8.125], [0.315, 0.647, 6.105], [0.83, 8.728, 10.231], [5.934, 2.507, 5.699], [5.158, 8.145, 8.463], [5.748, 0.501, 11.85], [7.994, 3.398, 11.887], [3.173, 1.213, 9.132], [6.113, 0.522, 10.276], [5.305, 6.587, 8.081], [0.871, 1.348, 12.938], [7.894, 6.068, 7.6], [4.716, 5.372, 11.359], [7.062, 10.428, 5.653], [6.487, 3.07, 9.728], [6.581, 5.103, 5.541], [7.075, 1.338, 7.851], [5.059, 8.904, 5.416], [7.426, 7.683, 5.58], [4.999, 8.317, 10.037], [2.762, 8.642, 11.67], [6.22, 8.666, 18.077], [7.377, 4.148, 10.582], [0.003, 4.905, 6.128], [1.467, 10.311, 6.878], [2.9, 5.617, 5.922], [6.392, 8.9, 7.721], [5.436, 4.038, 6.006], [3.996, 4.122, 12.127], [4.507, 6.808, 12.085], [8.694, 1.449, 10.42], [0.161, 3.307, 5.975], [8.515, 2.015, 5.802], [6.318, 5.224, 11.164], [1.235, 10.317, 12.477], [0.72, 0.765, 10.248], [3.114, 2.56, 10.075], [8.412, 1.834, 11.96], [6.094, 1.618, 9.084], [7.073, 1.446, 6.232], [10.377, 5.223, 7.727], [4.625, 1.343, 8.43], [3.629, 8.592, 6.086], [8.584, 4.918, 9.784], [6.535, 8.962, 6.082], [9.963, 1.967, 6.505], [4.356, 5.309, 8.346], [1.974, 2.408, 12.398], [9.2, 5.596, 5.407], [3.416, 2.662, 11.681], [3.096, 10.493, 10.194], [4.348, 8.35, 11.53], [9.373, 9.969, 8.896], [1.372, 5.433, 5.454], [4.016, 4.548, 5.335], [2.956, 5.472, 7.548], [5.168, 4.098, 7.622], [2.117, 0.875, 7.952], [9.791, 1.653, 12.783], [3.246, 7.139, 5.514], [9.157, 5.873, 8.58], [7.16, 0.961, 12.574], [4.396, 7.452, 23.665], [2.655, 3.867, 18.038], [0.898, 10.266, 23.62], [6.223, 10.027, 19.499], [4.393, 8.952, 19.977], [0.898, 3.646, 22.13], [4.398, 8.898, 22.143], [1.118, 1.293, 14.536], [6.15, 5.061, 21.648], [2.568, 5.323, 19.485], [7.76, 6.355, 19.325], [6.088, 3.366, 18.174], [4.397, 3.646, 22.132], [4.651, 7.924, 16.1], [7.805, 5.888, 15.822], [6.15, 10.311, 21.658], [0.897, 5.012, 23.605], [7.896, 10.266, 23.619], [7.9, 5.013, 23.605], [2.648, 5.06, 21.649], [7.9, 3.881, 19.972], [9.852, 1.724, 19.11], [2.748, 10.166, 19.515], [7.895, 2.208, 23.661], [9.59, 6.701, 17.623], [7.895, 7.453, 23.664], [7.58, 0.762, 18.676], [6.147, 6.308, 23.235], [7.537, 7.167, 17.347], [4.396, 2.206, 23.663], [0.898, 8.9, 22.145], [0.882, 2.79, 18.262], [8.053, 2.671, 18.247], [2.648, 2.531, 21.848], [9.648, 7.785, 21.853], [7.898, 8.899, 22.144], [9.646, 10.312, 21.663], [6.077, 5.077, 19.458], [6.147, 7.785, 21.852], [2.647, 10.312, 21.661], [9.647, 6.307, 23.235], [9.646, 1.064, 23.244], [2.647, 6.308, 23.235], [10.163, 9.416, 17.792], [9.61, 5.521, 19.52], [0.898, 2.208, 23.66], [9.554, 10.306, 19.541], [6.147, 1.061, 23.242], [2.695, 6.433, 17.705], [1.007, 7.514, 17.339], [10.178, 4.378, 13.601], [5.829, 6.106, 17.704], [0.925, 3.943, 19.988], [4.271, 1.842, 16.334], [2.286, 1.413, 18.675], [9.647, 2.533, 21.849], [4.402, 10.264, 23.617], [0.881, 9.195, 15.869], [4.399, 5.012, 23.605], [4.36, 6.293, 19.727], [2.646, 8.933, 17.971], [0.883, 9.51, 20.061], [4.358, 7.606, 18.099], [9.648, 5.06, 21.648], [6.146, 2.532, 21.849], [7.896, 3.647, 22.131], [2.648, 7.786, 21.853], [4.341, 3.776, 20.012], [4.206, 2.58, 18.36], [2.647, 1.063, 23.243], [8.006, 9.128, 20.078], [0.898, 7.452, 23.664], [0.734, 1.791, 15.71], [4.686, 10.146, 15.192], [0.816, 6.654, 15.501], [4.167, 8.758, 15.225], [4.468, 0.752, 15.755], [1.088, 6.161, 12.519], [9.442, 4.708, 15.796], [0.298, 0.909, 16.7], [8.679, 8.521, 14.782], [0.395, 5.232, 13.023], [3.203, 8.525, 14.326], [4.548, 1.576, 12.169], [8.324, 2.968, 16.317], [0.799, 3.066, 16.161], [0.266, 10.029, 16.724], [9.404, 8.409, 13.757], [8.012, 8.644, 15.846], [0.869, 6.53, 19.434], [4.672, 0.835, 19.186], [1.252, 8.05, 13.828], [9.709, 4.128, 18.072]]}, "structure_after_r2SCAN": {"cell_angstrom": [10.5, 10.5, 29.0], "elements": "O Si Si O Si Si O O O O O O O O Si Si O Si O O Si O Si O O O O O O O O O Si Si Si Si O Si O O O O O O O O O Si Si Si O O Si O Si Si Si O O Si O Si O O O O O O O O Si O O O O Hf O Hf Hf O O Hf O O Hf O O O O O O O O O Hf O O O O Hf Hf O Hf Hf Hf O O Hf O Hf O O Hf Hf Hf O Hf O Hf Hf O Hf O O O O O O O O O O O O Hf O O Hf O O Hf Hf O O B O O B B O Ce O B B O O O O B O O O O Ce O", "tags": "001111010100100111101010100001111000001110011111100001000101111000001001212112212111211222221112121212211222212222211212111111122121111222211212111111111111111111111", "positions_angstrom": [[3.792, 8.636, 7.722], [7.759, 6.128, 5.989], [9.859, 0.961, 9.417], [5.368, 9.518, 12.274], [10.453, 8.716, 8.949], [1.735, 9.964, 10.95], [2.529, 9.743, 5.793], [4.024, 5.288, 9.905], [0.84, 8.974, 7.596], [9.665, 7.322, 9.063], [9.82, 1.981, 8.125], [0.315, 0.647, 6.105], [0.901, 8.744, 10.264], [5.934, 2.507, 5.699], [5.158, 8.145, 8.463], [5.812, 0.528, 11.844], [8.022, 3.44, 11.895], [3.177, 1.213, 9.133], [6.151, 0.536, 10.269], [5.305, 6.587, 8.081], [0.915, 1.436, 12.994], [7.894, 6.068, 7.6], [4.744, 5.392, 11.35], [7.062, 10.428, 5.653], [6.486, 3.079, 9.746], [6.581, 5.103, 5.541], [7.075, 1.338, 7.851], [5.059, 8.904, 5.416], [7.426, 7.683, 5.58], [4.988, 8.337, 10.035], [2.841, 8.727, 11.805], [6.99, 8.899, 18.258], [7.391, 4.162, 10.58], [0.003, 4.905, 6.128], [1.467, 10.311, 6.878], [2.9, 5.617, 5.922], [6.392, 8.9, 7.721], [5.436, 4.038, 6.006], [4.055, 4.133, 12.127], [4.537, 6.831, 12.084], [8.728, 1.491, 10.431], [0.161, 3.307, 5.975], [8.515, 2.015, 5.802], [6.342, 5.257, 11.144], [1.319, 10.407, 12.541], [0.732, 0.785, 10.281], [3.13, 2.56, 10.084], [8.458, 1.882, 11.967], [6.097, 1.631, 9.08], [7.073, 1.446, 6.232], [10.377, 5.223, 7.727], [4.625, 1.343, 8.43], [3.629, 8.592, 6.086], [8.597, 4.914, 9.778], [6.535, 8.962, 6.082], [9.963, 1.967, 6.505], [4.356, 5.309, 8.346], [2.034, 2.464, 12.43], [9.2, 5.596, 5.407], [3.468, 2.676, 11.68], [3.103, 10.499, 10.209], [4.422, 8.383, 11.549], [9.412, 9.962, 8.956], [1.372, 5.433, 5.454], [4.016, 4.548, 5.335], [2.956, 5.472, 7.548], [5.168, 4.098, 7.622], [2.117, 0.875, 7.952], [9.838, 1.715, 12.795], [3.246, 7.139, 5.514], [9.157, 5.873, 8.58], [7.211, 1.0, 12.579], [5.207, 7.68, 23.856], [3.465, 4.061, 18.182], [1.71, 10.494, 23.811], [7.026, 10.243, 19.694], [5.191, 9.167, 20.162], [1.709, 3.874, 22.321], [5.21, 9.126, 22.334], [1.115, 1.45, 14.599], [6.961, 5.289, 21.839], [3.374, 5.508, 19.657], [8.548, 6.548, 19.542], [6.894, 3.587, 18.39], [5.208, 3.873, 22.323], [5.335, 8.232, 16.279], [8.607, 6.169, 16.041], [6.961, 10.539, 21.849], [1.708, 5.239, 23.796], [8.707, 10.493, 23.81], [8.711, 5.24, 23.796], [3.459, 5.288, 21.84], [8.73, 4.091, 20.166], [10.682, 1.924, 19.274], [3.552, 10.383, 19.706], [8.706, 2.436, 23.852], [10.379, 6.921, 17.87], [8.706, 7.68, 23.854], [8.389, 0.98, 18.896], [6.958, 6.535, 23.426], [8.335, 7.404, 17.595], [5.207, 2.434, 23.854], [1.709, 9.127, 22.336], [1.7, 2.98, 18.386], [8.862, 2.877, 18.454], [3.46, 2.759, 22.039], [10.459, 8.013, 22.044], [8.709, 9.126, 22.335], [10.458, 10.539, 21.854], [6.867, 5.298, 19.644], [6.958, 8.012, 22.043], [3.458, 10.54, 21.852], [10.458, 6.534, 23.426], [10.457, 1.292, 23.435], [3.458, 6.535, 23.426], [10.978, 9.596, 18.002], [10.419, 5.705, 19.708], [1.709, 2.436, 23.85], [10.366, 10.521, 19.734], [6.958, 1.288, 23.433], [3.485, 6.632, 17.876], [1.782, 7.684, 17.527], [10.578, 4.479, 13.704], [6.622, 6.348, 17.896], [1.737, 4.134, 20.157], [5.162, 1.916, 16.58], [3.11, 1.631, 18.865], [10.458, 2.76, 22.04], [5.213, 10.492, 23.808], [1.61, 9.34, 16.018], [5.21, 5.239, 23.796], [5.15, 6.508, 19.906], [3.411, 9.144, 18.17], [1.691, 9.733, 20.263], [5.132, 7.832, 18.279], [10.46, 5.288, 21.838], [6.957, 2.76, 22.04], [8.707, 3.875, 22.321], [3.459, 8.014, 22.044], [5.123, 3.987, 20.198], [5.018, 2.773, 18.556], [3.459, 1.29, 23.434], [8.81, 9.339, 20.262], [1.709, 7.68, 23.855], [1.254, 1.954, 15.821], [5.118, 10.344, 15.173], [1.498, 6.768, 15.7], [4.76, 8.913, 15.326], [5.161, 0.882, 15.887], [1.472, 6.267, 12.628], [10.199, 4.924, 15.971], [1.155, 1.064, 16.899], [9.343, 8.656, 15.044], [0.778, 5.328, 13.096], [3.827, 8.501, 14.454], [4.591, 1.58, 12.162], [9.108, 3.17, 16.526], [1.512, 3.215, 16.254], [1.06, 10.186, 16.909], [9.99, 8.426, 13.991], [8.766, 8.925, 16.132], [1.684, 6.723, 19.621], [5.478, 1.064, 19.44], [1.836, 8.144, 13.941], [10.53, 4.334, 18.237]]}, "run_times": ["melt and quench of 2 cells with the learned potential PET-MAD, 64 runs (165 atoms): 2,127 to 4,550 s each on 4 vCPUs (AMD EPYC, Intel Xeon).", "r²SCAN relaxation, 126 runs (165 atoms): 375 to 9,217 s each on 16 vCPUs (AMD EPYC, Intel Xeon).", "HSE06 single point, 3 runs (165 atoms): 893 to 955 s each on 16 vCPUs (Intel Xeon).", "r²SCAN relaxation, with no result as it passed its time limit: 21,604 s on 16 vCPUs (Intel Xeon)."]}